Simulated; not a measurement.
{"formula": "PdPt2AuO6", "space_group": "Cmmm", "property": "Bader charges", "method": {"name": "r²SCAN, with Bader's analysis of the density", "program": "our DFT code", "known_error": "In our tests on over 100 crystals, our DFT code's and VASP's mean charges of an element differed by 0.01 e in the median, and by about 0.3 e at most, in perchlorates, where our DFT code's match a calculation with all the electrons."}, "notes": ["A Bader charge is not an oxidation state: in a salt it's usually smaller, and in an alloy it also counts how the atoms share the space.", "Our own script averages the atoms' charges, and gives any maximum of the density on a bond between two like atoms of a non-metal or metalloid to those atoms.", "Electrons between the atoms, as in an electride, count as an atom's unless the density has a maximum there.", "The values leave out spin–orbit coupling.", "The remaining notes are on the crystal's structure and ground state.", "Without a U, r²SCAN can turn an insulating oxide or halide with moments into a metal.", "r²SCAN can give a metal moments that are too large, or that the real one lacks, and can choose the wrong order."], "caution": "The crystal's structure or ground state is in some doubt; see the notes after the results.", "structure": {"cell": {"a": 7.271, "b": 10.331, "c": 3.132}, "sites": [["Pd", "2a", 0, 0, 0], ["Pt", "4f", 0.25, 0.25, 0.5], ["Au", "2b", 0.5, 0, 0], ["O", "4j", 0, 0.3397, 0.5], ["O", "8p", 0.1996, 0.1322, 0]], "relaxed_in": "r²SCAN", "starting_structure": "a calculated one from the Open Quantum Materials Database"}, "values": {"mean_charges_e": {"Pd": 0.97, "Pt": 1.62, "Au": 0.95, "O": -0.86}, "mean_basin_volumes_Å3": {"Pd": 15.7, "Pt": 12.9, "Au": 16.5, "O": 9.9}}, "ground_state": {"method": "r²SCAN", "program": "our DFT code", "energy_above_hull_meV_per_atom": 60, "magnetic_order": "antiferromagnetic"}, "notes_on_the_results": {"notes": ["The remaining notes are on the crystal's structure and ground state.", "In its magnetic order, a distortion shifts atoms by up to 0.01 Å, which is averaged out in the structure that is given."]}, "run_times": {"this_property": ["Our DFT code, r²SCAN single point with Bader charges (40 atoms, 192 k-points, spin-polarised): 83 s on 16 vCPUs (AMD EPYC)."]}}